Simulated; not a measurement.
{"formula": "Ni2S", "space_group": "C2/c", "property": "orbital make-up of the electronic states", "method": {"name": "r²SCAN, with Löwdin's projections of the states", "program": "our DFT code", "known_error": "In our tests on 61 crystals, our DFT code and VASP agreed within 0.05 eV on a centre and 1 point on a share nine times in ten, but another choice of orbitals often changes a share by 10 to 60% of itself, and typically moves a centre by 0.1 eV, or by 0.3 for an early metal's d and 0.7 for a metal's p."}, "notes": ["Our DFT code projects the states on free atoms' orbitals, made orthogonal by Löwdin's method, and our own script averages over energy, so counts and shares are approximate.", "A shell's centre is the mean energy of the middle 80% of its filled states, over all its element's atoms, and its marks are the means around their 10% and 90% points. Its count includes its share of the bonds, so a formally empty shell has one too.", "Energies are from the Fermi level, and states are counted down to −12 eV, or −17 for S 3p. A shell may have gaps between its marks, so its centre is a mean and needn't be a level. Weight in a distant band can pull a mark far out, and the centre too.", "Densities of states are of both spins, and are converged to about 5%, except beside narrow peaks and in dips. Those at the Fermi level are averaged over about 0.1 eV, so beside a steep edge they take in its tail.", "The rest of the states lies in shells that aren't named, such as most elements' outer s, or in no orbital, as between the atoms. Most metals' empty p shells aren't projected on, so their neighbours' counts and shares take in part of that weight."], "caution": "The crystal's structure or ground state is in some doubt; see the notes after the results.", "structure": {"cell": {"a": 6.931, "b": 4.003, "c": 5.861, "beta": 112.05}, "sites": [["Ni", "8f", 0.1949, 0.0131, 0.0998], ["S", "4e", 0, 0.7355, 0.25]], "relaxed_in": "r²SCAN", "starting_structure": "a calculated one from the Alexandria database"}, "values": {"filled_shells": {"Ni 3d": {"electrons_per_atom": 8.9, "centre_eV": -2.18, "lower_mark_eV": -4.3, "upper_mark_eV": -0.9}, "S 3p": {"electrons_per_atom": 4.6, "centre_eV": -6.45, "lower_mark_eV": -8.2, "upper_mark_eV": -2.9}}, "states_at_the_fermi_level_per_eV_per_atom": 0.63, "mean_states_per_eV_per_atom_in_ranges_from_the_fermi_level": {"−1.5 to 0 eV": 1.27, "−0.3 to 0 eV": 0.63, "0 to 0.3 eV": 0.65, "0 to 1.5 eV": 0.46}, "shares_at_the_fermi_level_percent": {"Ni 3d": 71, "S 3p": 19, "the rest": 10}, "states_at_the_fermi_level_per_eV_per_atom_of_its_element": {"Ni 3d": 0.67, "S 3p": 0.36}}, "ground_state": {"method": "r²SCAN", "program": "our DFT code", "energy_above_hull_meV_per_atom": 79, "magnetic_order": "none"}, "notes_on_the_results": {"notes": ["Within 1.5 eV of the Fermi level the density of states, per eV and atom and averaged over about 0.1 eV, is highest (2.64) at −1.20 eV. Within 1.5 eV of the Fermi level it is lowest (0.080) at +1.35 eV.", "The remaining notes are on the crystal's structure and ground state.", "Another structure of this formula, one from Alexandria in space group Cmc2_1, lies 8 meV per atom below the crystal."]}, "run_times": {"this_property": ["Our DFT code, r²SCAN single point with density of states (6 atoms, 847 k-points, 4,332-point k-mesh for the density of states): 25 s on 16 vCPUs (AMD EPYC)."]}}